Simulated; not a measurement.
{"material": "GaN with Be on 6.25% of the cation sites and compensating vacancies on 2.08% of the N sites, stress-free", "wanted": "its permittivity, stiffness and piezoelectric constants", "series": ["Wurtzites with 3 Be on cation sites and 1 anion vacancy, in a cell of 48 formula units, stress-free: the host changes", "GaN with 3 X on cation sites and 1 anion vacancy, in a cell of 48 formula units, stress-free: the element X changes", "GaN with 3n Be on cation sites and n anion vacancies, in a cell of 48 formula units, stress-free: the number n changes"], "method": "Plane-wave PAW DFT in our DFT code, at 0 K, in a neutral periodic cell of 48 formula units, Ga45Be3N47, with a smooth cutoff centred at 570 eV (510 in HSE06). Structures were searched with the learned potential PET-MAD, and relaxed on the forces of r²SCAN+rVV10. The cations are in one fixed quasi-random arrangement. Vacancies and guest anions are on the lowest sites that a search of the stress-free phase found. The cell's a and c are relaxed, and it keeps its hexagonal shape. Values in r²SCAN, PBEsol, LDA and HSE06 are each relaxed again in that functional, on its own lattice. Gaps are between the last filled and the first empty level on four k-points that include Γ, after a search for lower electronic states. Optical permittivities and Born charges are by perturbation theory, on k-points that our DFT code refines. The ions' harmonic response, the stiffness and the Berry phases are by finite differences on a shifted 2×2×2 k-mesh, and in HSE06 on those four points.", "definitions": "Permittivities are relative and at fixed strain, stiffnesses are at fixed field, and piezoelectric constants are the proper ones. All are those of one domain, with no part from moving walls, hopping defects or a change of phase. Axis 3 is c, from a cation to the anion that it bonds along c, and the tensors are averaged about it. d33f = e33/C33 and e31f = e31 − e33·C13/C33 are a clamped film's, kt² = e33²/(e33² + ε₀·ε33·C33), and the sound speed is the longitudinal one at open circuit. The effective polar frequency is that at which one vibration with all the Born charges' strength would give the ions' part of the permittivity. The shifts are means along axis 3, for a field or a strain along it, and linearity is tested only there. Coordinations are Hoppe's effective ones.", "known_errors": ["Mean errors of r²SCAN+rVV10 against measurements at room temperature, with marks that were set beforehand: undoped wurtzites' stiffness, 5% on 15 values (mark 10%); undoped wurtzites' piezoelectric constants, 17% on 6 values (mark 20%); undoped wurtzites' static permittivity, 8% on 5 values (mark 15%); d33 in wurtzite alloys other than AlScN, 57% on 4 values (mark 30%), which misses; their gain in d33, 37% on 6 changes with doping (mark 50%); wurtzites' optical permittivity, 12% on 11 values (mark 10%) and 37% on 5 changes with doping (mark 50%), which misses.", "For GaN alone, the sizes were off by these amounts: static permittivity +0 to +1% (2 values); stiffness −2 to +5% (5 values); optical permittivity +1% (1 value).", "Most alloys' measured values are films' or resonators', and laboratories differ by up to about half, so that error may not all be the method's. Strained films, GaN's piezoelectric constants and hosts other than AlN, GaN and ZnO weren't checked against measurements.", "Against denser k-meshes, in three alloys, the semilocal permittivities, stiffnesses and e33 moved by 0.2% at most, and the shears' e by under 2%.", "In 8 polar cells VASP, along our DFT code's patterns of shifts, differed on average by 12.6% in the ions' part of ε33, 1.2% in e33 and 0.3% in C33.", "In 12 nitride alloys, the standard deviation between two or three quasi-random arrangements was 0 to 8% in e33, 1 to 12% in d33f and 0 to 5% in ε33."], "phases": {"wurtzite": {"static_permittivity_33": {"r²SCAN+rVV10": 10.53, "r²SCAN": 10.58, "PBEsol": 11.2, "LDA": 10.74, "HSE06": 10.15}, "static_permittivity_11": {"r²SCAN+rVV10": 9.59, "r²SCAN": 9.63, "PBEsol": 10.16, "LDA": 9.79, "HSE06": 9.24}, "optical_permittivity_33": {"r²SCAN+rVV10": 5.66, "r²SCAN": 5.63, "PBEsol": 6.18, "LDA": 5.99, "HSE06": 5.24}, "optical_permittivity_11": {"r²SCAN+rVV10": 5.44, "r²SCAN": 5.41, "PBEsol": 5.92, "LDA": 5.75, "HSE06": 5.06}, "e33_C_per_m2": {"r²SCAN+rVV10": 0.79, "r²SCAN": 0.73, "PBEsol": 0.76, "LDA": 0.82, "HSE06": 0.76}, "e31_C_per_m2": {"r²SCAN+rVV10": -0.4, "r²SCAN": -0.37, "PBEsol": -0.39, "LDA": -0.43, "HSE06": -0.37}, "e15_C_per_m2": {"r²SCAN+rVV10": -0.28, "r²SCAN": -0.25, "PBEsol": -0.27, "LDA": -0.3, "HSE06": -0.26}, "d33_pm_per_V": {"r²SCAN+rVV10": 2.8, "r²SCAN": 2.5, "PBEsol": 2.8, "LDA": 2.9, "HSE06": 2.6}, "d31_pm_per_V": {"r²SCAN+rVV10": -1.4, "r²SCAN": -1.3, "PBEsol": -1.4, "LDA": -1.5, "HSE06": -1.3}, "d15_pm_per_V": {"r²SCAN+rVV10": -3.1, "r²SCAN": -2.8, "PBEsol": -3.2, "LDA": -3.4, "HSE06": -2.8}, "d33f_pm_per_V": {"r²SCAN+rVV10": 2.07, "r²SCAN": 1.92, "PBEsol": 2.1, "LDA": 2.12, "HSE06": 2.0}, "e31f_C_per_m2": {"r²SCAN+rVV10": -0.59, "r²SCAN": -0.54, "PBEsol": -0.58, "LDA": -0.63, "HSE06": -0.56}, "thickness_coupling_kt2_percent": {"r²SCAN+rVV10": 1.7, "r²SCAN": 1.5, "PBEsol": 1.6, "LDA": 1.8, "HSE06": 1.7}, "C33_GPa": {"r²SCAN+rVV10": 383, "r²SCAN": 379, "PBEsol": 362, "LDA": 387, "HSE06": 382}, "C11_GPa": {"r²SCAN+rVV10": 345, "r²SCAN": 343, "PBEsol": 326, "LDA": 347, "HSE06": 348}, "C12_GPa": {"r²SCAN+rVV10": 130, "r²SCAN": 125, "PBEsol": 122, "LDA": 131, "HSE06": 127}, "C13_GPa": {"r²SCAN+rVV10": 94, "r²SCAN": 91, "PBEsol": 89, "LDA": 97, "HSE06": 93}, "C44_GPa": {"r²SCAN+rVV10": 90, "r²SCAN": 91, "PBEsol": 85, "LDA": 90, "HSE06": 94}, "sound_speed_along_c_km_per_s": {"r²SCAN+rVV10": 8.11, "r²SCAN": 8.09, "PBEsol": 7.91, "LDA": 8.07, "HSE06": 8.12}, "gap_eV": {"r²SCAN+rVV10": 1.32, "r²SCAN": 1.42, "PBEsol": 1.1, "LDA": 1.08, "HSE06": 2.3}, "lattice_constants_A": {"r²SCAN+rVV10": [3.162, 5.161], "r²SCAN": [3.169, 5.172], "PBEsol": [3.167, 5.172], "LDA": [3.138, 5.127], "HSE06": [3.17, 5.165]}, "what_explains_them_in_r²SCAN+rVV10": {"c_over_a": 1.632, "mean_u": 0.3766, "least_and_most_buckling_of_a_column_A": [0.41, 0.71], "volume_per_cation_site_A3": 22.35, "density_g_per_cm3": 5.918, "by_element": {"Ga": {"coordination": 3.9, "bond_A": 1.938, "bader_charge_e": 1.66, "born_charge_11_33_e": [2.58, 2.76], "shift_against_N_pm_per_MV_per_cm": 0.22, "shift_against_N_pm_per_percent_of_strain": 0.89}, "Be": {"coordination": 3.6, "bond_A": 1.774, "bader_charge_e": 1.73, "born_charge_11_33_e": [1.92, 1.45], "shift_against_N_pm_per_MV_per_cm": 0.19, "shift_against_N_pm_per_percent_of_strain": -0.21}, "N": {"coordination": 3.9, "bond_A": 1.925, "bader_charge_e": -1.7, "born_charge_11_33_e": [-2.59, -2.73]}}, "vacancies'_and_guest_anions'_sites": [{"what": "anion vacancy", "bonded_sites": ["Be", "Ga", "Ga", "Ga"], "nearest_dopant_A": 2.0}], "effective_polar_frequency_11_33_per_cm": [558, 539], "ions'_part_of_the_permittivity_33": {"linear": 4.87, "between fields of ±1 MV/cm": 4.87}, "with_the_ions_clamped": {"e33_C_per_m2": -0.82, "C33_GPa": 457}, "ions'_part_of_e33_C_per_m2": {"linear": 1.61, "between strains of ±0.5%": 1.61}}}}, "changes": {"from": "GaN, stress-free", "the wurtzite phase's static permittivity along c": {"r²SCAN+rVV10": -0.01, "r²SCAN": -0.05, "PBEsol": 0.01, "LDA": 0.04, "HSE06": -0.13, "methods_agree_on_the_sign": "too close to tell"}, "the wurtzite phase's e33, in C/m²": {"r²SCAN+rVV10": 0.0, "r²SCAN": 0.0, "PBEsol": 0.01, "LDA": 0.01, "HSE06": -0.01, "methods_agree_on_the_sign": "too close to tell"}, "the wurtzite phase's d33 with its plane clamped, in pm/V": {"r²SCAN+rVV10": 0.11, "r²SCAN": 0.1, "PBEsol": 0.14, "LDA": 0.14, "HSE06": 0.08, "methods_agree_on_the_sign": "yes"}, "the wurtzite phase's thickness coupling kt², in %": {"r²SCAN+rVV10": 0.1, "r²SCAN": 0.1, "PBEsol": 0.1, "LDA": 0.1, "HSE06": 0.1, "methods_agree_on_the_sign": "too close to tell"}, "the wurtzite phase's C33, in GPa": {"r²SCAN+rVV10": -21, "r²SCAN": -20, "PBEsol": -20, "LDA": -22, "HSE06": -19, "methods_agree_on_the_sign": "yes"}}, "r²SCAN+rVV10_structure_of_the_wurtzite_phase": {"cell_A": [[9.487, 0.0, 0.0], [0.0, 10.954, 0.0], [0.0, 0.0, 10.322]], "fractional_positions": {"Ga": "0.0016 0.9992 0.0007; 0.1682 0.2490 0.0003; 0.9992 0.1667 0.2483; 0.1683 0.4158 0.2505; 0.0084 0.0028 0.4999; 0.1704 0.2468 0.4999; 0.0006 0.1666 0.7510; 0.1722 0.4151 0.7505; 0.0011 0.4990 0.0015; 0.1679 0.7514 0.0014; 0.9959 0.6670 0.2464; 0.1700 0.9179 0.2543; 0.0015 0.4981 0.5026; 0.1688 0.7535 0.4992; 0.0031 0.6649 0.7534; 0.1718 0.9186 0.7463; 0.3333 0.0008 0.9997; 0.4989 0.2528 0.9964; 0.3356 0.1643 0.2536; 0.5027 0.4205 0.2465; 0.4937 0.2436 0.5044; 0.3363 0.1673 0.7460; 0.3365 0.4976 0.9966; 0.5005 0.7508 0.0001; 0.3391 0.6656 0.2464; 0.5013 0.9136 0.2503; 0.3352 0.4974 0.5071; 0.4646 0.7731 0.5106; 0.3343 0.6602 0.7523; 0.4971 0.9222 0.7492; 0.6657 0.0013 0.0004; 0.8329 0.2499 0.0011; 0.6652 0.1681 0.2497; 0.8287 0.4224 0.2474; 0.6623 0.0019 0.5014; 0.8351 0.2465 0.5003; 0.6627 0.1725 0.7501; 0.8329 0.4164 0.7534; 0.6623 0.4984 0.9959; 0.8321 0.7492 0.0003; 0.8302 0.9124 0.2470; 0.6617 0.4642 0.5181; 0.8635 0.7662 0.5115; 0.6633 0.6626 0.7480; 0.8317 0.9201 0.7529", "Be": "0.3298 0.0052 0.5017; 0.4955 0.4141 0.7538; 0.6659 0.6661 0.2016", "N": "0.9994 0.9976 0.1897; 0.1680 0.2484 0.1892; 0.0006 0.1673 0.4368; 0.1681 0.4161 0.4397; 0.9997 0.9989 0.6880; 0.1660 0.2492 0.6879; 0.9998 0.1662 0.9395; 0.1666 0.4161 0.9388; 0.0007 0.4996 0.1900; 0.1674 0.7502 0.1905; 0.0001 0.6658 0.4371; 0.1774 0.9209 0.4427; 0.0009 0.4994 0.6900; 0.1684 0.7483 0.6878; 0.0004 0.6669 0.9404; 0.1675 0.9167 0.9359; 0.3355 0.9984 0.1867; 0.4998 0.2521 0.1870; 0.3326 0.1561 0.4416; 0.4977 0.4147 0.4351; 0.3344 0.0014 0.6762; 0.4995 0.2611 0.6913; 0.3335 0.1660 0.9359; 0.4997 0.4163 0.9273; 0.3333 0.4995 0.1864; 0.5122 0.7447 0.1909; 0.3349 0.6641 0.4373; 0.4929 0.9246 0.4385; 0.3438 0.4942 0.6934; 0.4994 0.7512 0.6878; 0.3337 0.6669 0.9397; 0.5000 0.9169 0.9373; 0.6664 0.0007 0.1889; 0.8322 0.2529 0.1896; 0.6660 0.1679 0.4387; 0.8321 0.4185 0.4384; 0.6665 0.0027 0.6890; 0.8340 0.2506 0.6882; 0.6668 0.1671 0.9384; 0.8335 0.4171 0.9402; 0.6656 0.5124 0.1880; 0.8212 0.7434 0.1909; 0.8321 0.9182 0.4374; 0.6579 0.4945 0.6948; 0.8324 0.7492 0.6894; 0.6663 0.6669 0.9349; 0.8332 0.9163 0.9399"}}, "run_times": ["one phase's search with PET-MAD, and its r²SCAN+rVV10 relaxations in our DFT code, 2 runs (95 atoms): 424 to 1,054 s each on 8 vCPUs (AMD EPYC, Intel Xeon).", "r²SCAN+rVV10 relaxations and responses to fields and strains, for 1 phase, in our DFT code (95 atoms): 121 s on one H200.", "the phases relaxed again in r²SCAN, in our DFT code, with steps from PET-MAD (95 atoms): 61 s on 8 vCPUs (AMD EPYC).", "r²SCAN relaxations and responses to fields and strains, for 1 phase, in our DFT code (95 atoms): 92 s on one H200.", "the phases relaxed again in PBEsol, in our DFT code, with steps from PET-MAD (95 atoms): 38 s on 8 vCPUs (AMD EPYC).", "PBEsol relaxations and responses to fields and strains, for 1 phase, in our DFT code (95 atoms): 74 s on one H200.", "the phases relaxed again in LDA, in our DFT code, with steps from PET-MAD (95 atoms): 55 s on 8 vCPUs (AMD EPYC).", "LDA relaxations and responses to fields and strains, for 1 phase, in our DFT code (95 atoms): 70 s on one H200.", "HSE06 relaxations and responses to fields and strains, for 1 phase, in our DFT code (95 atoms): 193 s on one H200."]}